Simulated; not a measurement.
{"fragment": "SiF2CH3", "formula": "SiCH3F2", "face": "CsCl-type RuSi(110)", "about": "Part of a network of reactions for the thermal atomic layer deposition of RuSi on itself. The slab was cut from the crystal at rev-vdW-DF2's lattice (a = 2.931 Å), and is 6.3 Å thick, with its lowest 50% of atoms held and Ru and Si outermost. In rev-vdW-DF2 it had the lowest surface energy of 8 endings of 5 low-index faces that aren't polar, each in its smallest cell, at chemical potentials midway between those of the film's equilibria with its two neighbouring solids. In rev-vdW-DF2's tests of this slab with Cl, CO and an adatom, a finer k-mesh than the energies' moved an energy of adsorption by up to 0.03 eV (1.5%), a wider cell (where the site was the same) by 0.02 eV (1.1%), and more held layers by 0.04 eV (2.2%), where the percentages are of those energies' mean size. The film is taken to be this form of the crystal, though it may grow in another, or be amorphous.", "method": "Plane-wave PAW DFT. rev-vdW-DF2 made the structures and vibrations, from starts that learned potentials proposed, and r²SCAN+rVV10, optB88-vdW and RPBE are single points on those structures. optB88-vdW is close kin to rev-vdW-DF2, so their agreement shows little, and RPBE has no dispersion, so it binds large fragments too weakly. A star marks what is adsorbed. Each fragment is alone in its cell on a clean face, where a film that grows is crowded and rough. Energies are electronic, with no zero-point energy unless they say so. The slab is Ru32Si32, with its lowest 32 atoms held, in a cell of 0.97 nm² by 25 Å, with a dipole correction. Its k-mesh is 2×2 shifted for structures and 3×3 for energies, which are extrapolated from a Gaussian smearing of 0.2 eV. Each energy had a search for lower electronic states. rev-vdW-DF2's also tested for a magnet, and the other methods have spin only where it found one. Free molecules and solids were relaxed in rev-vdW-DF2 too, in cells and meshes of their own, and each method has one cutoff for them and the slab. Atoms count as bonded within 1.22 times the sum of their covalent radii plus 0.1 Å, and hollows of different stacking aren't told apart. Wavenumbers are with the slab held still, so by the reduced mass the stretch of a bond to one of its atoms is too low, by up to about half where that atom is much the lighter.", "search": "The learned potential PET-MAD relaxed 112 starts, which were made by docking it at random sites. It then tried 64 changes to the lowest. Another learned potential relaxed 144 more starts. DFT relaxed 5 of the proposed structures.", "known_errors": ["Against 9 binding energies of H, O and small molecules on Ru, Rh and Ir, derived from measurements, the mean absolute error was 0.33 eV (29% of the mean size) in rev-vdW-DF2, 0.49 (43%) in r²SCAN+rVV10, 0.33 (29%) in optB88-vdW and 0.29 (25%) in RPBE. In rev-vdW-DF2, all of them were too strong. RPBE's error is mostly that of NH₃ and two alkanes, which it binds too weakly or not at all. In rev-vdW-DF2, 7 differences between them of over 0.2 eV (0.61 on average) were 25% off, and 100% had the right sign. So rev-vdW-DF2 missed our pass mark (0.2 eV and 25%, with differences under 50% off and 85% right in sign). Trends between faces are barely tested. No measured case had a halogen, a precursor or a large ligand, or was on Mo or a compound.", "A random 75 early fragments were searched again, about three times as hard and from another seed. In rev-vdW-DF2 that found a state over 0.1 eV lower (3% of a mean formation energy) in 6 of them, by at most 0.8 eV. The larger ones among them had had about 50 to 65 starts on PET-MAD, where later ones have 112."], "first_starts_that_became_something_else_on_PET-MAD": {"SiFCH3* + F*": 1}, "formation_energy_eV": {"reaction": "CH4(g) + SiH4(g) + 2 HF(g) → SiF2CH3* + 3.5 H2(g)", "rev-vdW-DF2": -3.34, "r²SCAN+rVV10": -3.58, "optB88-vdW": -3.46, "RPBE": -2.37, "range": "1.21 eV, 38% of their mean size (0.24 eV without RPBE)", "signs": "agree"}, "in_rev-vdW-DF2": {"bonded": "Si to 1 Ru", "bonds_to_the_slab_Å": {"Si5–Ru(s)": [2.42]}, "own_bonds_Å": {"C1–H2": 1.1, "C1–H3": 1.1, "C1–H4": 1.1, "C1–Si5": 1.86, "Si5–F6": 1.63, "Si5–F7": 1.63}, "bader_charge_e": 0.02, "bader_charges_e": {"C1": -0.72, "H2": 0.02, "H3": 0.03, "H4": 0.02, "Si5": 2.42, "F6": -0.87, "F7": -0.87}, "work_function_eV": {"clean": 5.14, "with_it": 5.36}, "d_band_centre_of_the_bonded_atoms_when_clean_eV": -1.33, "largest_move_of_a_slab_atom_Å": 0.09, "wavenumbers_cm-1": "30 37 46 147 157 167 178 230 294 362 668 740 757 783 826 1227 1394 1399 2933 3020 3021", "structure_Å": "C1 0.00 0.00 3.41; H2 -0.74 -0.81 3.28; H3 0.01 0.30 4.47; H4 0.99 -0.39 3.14; Si5 -0.45 1.47 2.35; F6 -1.86 2.01 2.95; F7 0.59 2.66 2.75; Ru(s) -0.52 1.21 -0.06"}, "run_times": ["a search for a fragment's poses with the learned potential PET-MAD (71 atoms): 400 s on 16 vCPUs (Intel Xeon).", "relaxations with a learned potential, and not DFT (71 atoms): 15 s on one shared H100.", "rev-vdW-DF2 relaxation of a slab, 6 runs (64 to 71 atoms): 22 to 380 s each on 16 vCPUs (AMD EPYC, Intel Xeon).", "rev-vdW-DF2 single point on a slab, with a search for lower electronic states, 3 runs (64 to 71 atoms): 13 to 559 s each on 16 vCPUs (AMD EPYC, Intel Xeon).", "r²SCAN+rVV10 single point on a slab, with a search for lower electronic states, 2 runs (64 to 71 atoms): 79 to 130 s each on 16 vCPUs (AMD EPYC).", "optB88-vdW single point on a slab, with a search for lower electronic states, 2 runs (64 to 71 atoms): 22 to 91 s each on 16 vCPUs (AMD EPYC, Intel Xeon).", "RPBE single point on a slab, with a search for lower electronic states, 2 runs (64 to 71 atoms): 19 to 23 s each on 16 vCPUs (AMD EPYC).", "rev-vdW-DF2 force constants of an adsorbate by finite differences in the DFT code, 2 runs (71 atoms): 328 to 370 s each on 16 vCPUs (Intel Xeon)."]}